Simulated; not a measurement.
{"formula": "Pd14AuSb", "space_group": "Amm2", "property": "Mössbauer parameters", "of": {"nucleus": "197Au"}, "method": {"name": "r²SCAN", "program": "dft", "known_error": "Those of linear gold(I) were 11 to 38% too small, and those of square-planar gold(III) up to 1.9 mm/s off, most of all where the measured one is near zero. These runs use the DFT code's usual PAW data, as the ground state did."}, "notes": ["The hyperfine field rests on the calculated magnetic order, leaves out its orbital and dipolar parts, which can be as large, and isn't given as a value. It has hardly been tested at this nucleus, and may be several times off.", "Spin–orbit coupling is left out, which can move the gradients at and beside Au and Sb. In our tests it moved some heavy elements' by next to nothing, and Bi's in Bi₂Se₃ by over half.", "The gradients are those of the magnetic state, whose order, uneven filling of the orbitals or slight distortion can give a site a gradient or an asymmetry that the structure's symmetry forbids."], "caution": "The crystal's structure or ground state is in some doubt; see the notes after the results.", "structure": {"cell": {"a": 9.12, "b": 5.673, "c": 9.544}, "sites": [["Pd", "2a", 0, 0, 0], ["Pd", "2a", 0, 0, 0.499], ["Pd", "4c", 0.2458, 0, 0.1711], ["Pd", "4c", 0.2485, 0, 0.6708], ["Pd", "4d", 0, 0.2494, 0.7494], ["Pd", "4e", 0.5, 0.249, 0.0928], ["Pd", "8f", 0.2489, 0.2482, 0.9213], ["Au", "2b", 0.5, 0, 0.3419], ["Sb", "2b", 0.5, 0, 0.8419]], "relaxed_in": "r²SCAN", "starting_structure": "a calculated one from the Alexandria database"}, "values": {"sites": {"Au": {"isomer_shift_mm_per_s": null, "quadrupole_splitting_mm_per_s": 1.61, "Vzz_1e21_V_per_m2": 15.0, "asymmetry": 0.24, "Vzz_axis": "along b (towards a neighbouring Sb)", "contact_hyperfine_field_T": null}}}, "ground_state": {"method": "r²SCAN", "program": "dft", "energy_above_hull_meV_per_atom": 47, "magnetic_order": "ferromagnetic", "kind_of_order_is_decided_in_this_method": false}, "notes_on_the_results": {"notes": ["The parameters are for atoms at rest. Velocities are for the γ ray of 77.3 keV. The splitting has the sign of eQVzz, for the ground level's tabulated quadrupole moment Q of +547 mb (Stone, IAEA, INDC(NDS)-0833, 2021).", "At Au the isomer shift comes out as +0.97 mm/s.", "At Au the calculation gives a contact hyperfine field of −3.3 T, counted as positive along the crystal's net spin moment.", "By Löwdin's projections in the DFT code, Au's d orbitals hold 9.70 electrons, and dxy + dx²−y² − (dxz + dyz)/2 − dz² is +0.06, with z along the axis of Vzz. These counts move charge from anions to cations, so they compare only between sites with like neighbours, and to about 0.03 electron. A positive imbalance makes Vzz more positive, but uneven p orbitals, which aren't counted, often outweigh it.", "The isomer shift is against a source in Pt, from the density at the nucleus by a straight line that is fitted to the measured shifts of 12 sites. It misses those by nearly a fifth of their range, so the shift isn't given as a value.", "The remaining notes are on the crystal's structure and ground state.", "The magnetic order is undecided, since the lowest states are too close to rank with confidence. DFT often gives a metal weak moments that the real one lacks, so this one's may not be real."]}, "run_times": {"this_property": ["r²SCAN single point with electric field gradients (16 atoms, 864 k-points, spin-polarised): 4.4 min on 16 vCPUs (Intel Xeon).", "r²SCAN single point with electric field gradients on a coarser k-mesh as a check (16 atoms, 360 k-points, spin-polarised): 2.0 min on 16 vCPUs (Intel Xeon).", "r²SCAN single point (16 atoms, 960 k-points, spin-polarised): 5.3 min on 16 vCPUs (Intel Xeon).", "Together these used 3.1 vCPU-hours."]}}